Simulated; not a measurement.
{"formula": "C4SBr4", "space_group": "Pc", "property": "relaxed structure and formation energy", "method": {"name": "r²SCAN+rVV10", "program": "dft", "known_error": "On crystals of molecules or chains in our tests, it missed measured formation enthalpies by 0.07 eV per atom and volumes by 3% on average. Its competing phases and elements may have used any of our builds. Put on one zero, their energies agreed within 0.13 meV per atom in nine of ten, but about one magnetic run in fifty ended in another state."}, "notes": ["The hull is built from a list of measured and predicted phases of these elements, in the same method. Most of those were relaxed by a learned potential and then loosely by DFT, which in a few left the potential's cell as it was.", "The cohesive energy is relative to free atoms, and not to free molecules.", "A label such as C1 counts that element's sites, in the structure's order.", "Another structure of this formula may hold other molecules, as an isomer does, and then isn't a form of the same compound.", "In a crystal of molecules, the gap in r²SCAN+rVV10 was typically 35 to 45% narrower than by G₀W₀ in our tests."], "values": {"formation_energy_eV_per_atom": 0.26, "energy_above_hull_meV_per_atom": 286, "cohesive_energy_eV_per_atom": 4.17, "band_gap_eV": 3.01, "gap_is_direct": true, "least_direct_gap_eV": 3.01, "density_g_per_cm3": 3.36, "volume_Å3_per_atom": 21.96, "magnetic_order": "none", "dimensions_of_bonding": 0, "is_polar": true, "nearest_neighbours_Å": {"C–C": 1.37, "C–S": 1.72, "C–Br": 1.86}, "neighbours": {"C1 and C4": "1 C at 1.37 Å, 1 S at 1.72 Å and 1 Br at 1.86 Å", "C2 and C3": "2 C at 1.37 to 1.43 Å (112° apart) and 1 Br at 1.87 Å", "S": "2 C at 1.72 Å (91° apart)", "Br1, Br2, Br3 and Br4": "1 C at 1.86 to 1.87 Å"}, "lowest_mixture_of_other_formulas": [{"formula": "SBr4", "space_group": "Ama2", "share_of_atoms": 0.556, "formation_energy_eV_per_atom": -0.045, "structure_is_by_analogy": true}, {"formula": "C", "share_of_atoms": 0.444}], "energy_above_that_mixture_meV_per_atom": 286}, "measured": ["Measured on C4SBr4 (Pca21): volume 23.19 Å³/atom (200 K, diffraction)."], "structure": {"cell": {"a": 8.757, "b": 3.934, "c": 12.361, "beta": 111.85}, "sites": [["C", "2a", 0, 0.1493, 0], ["C", "2a", 0.0632, 0.2955, 0.1082], ["C", "2a", 0.2388, 0.3019, 0.1536], ["C", "2a", 0.3023, 0.1619, 0.078], ["S", "2a", 0.1514, 0.018, 0.9525], ["Br", "2a", 0.3693, 0.477, 0.2995], ["Br", "2a", 0.5221, 0.1264, 0.0957], ["Br", "2a", 0.7806, 0.0823, 0.9052], ["Br", "2a", 0.9331, 0.468, 0.1859]], "relaxed_in": "r²SCAN+rVV10", "before_relaxation": {"source": "a calculated one from the Materials Cloud three-dimensional crystals database, as copied in the data set Massive Atomic Diversity", "space_group": "Pc", "cell": {"a": 8.847, "b": 4.105, "c": 12.673, "beta": 113.18}, "sites": [["C", "2a", 0, 0.1331, 0], ["C", "2a", 0.0628, 0.2737, 0.1069], ["C", "2a", 0.2376, 0.3032, 0.1512], ["C", "2a", 0.3014, 0.1868, 0.0759], ["S", "2a", 0.1516, 0.0375, 0.9523], ["Br", "2a", 0.3659, 0.4743, 0.2958], ["Br", "2a", 0.5204, 0.185, 0.093], ["Br", "2a", 0.7813, 0.0418, 0.9081], ["Br", "2a", 0.9337, 0.4163, 0.1845]]}}, "notes_on_the_results": {"notes": ["DFT reaches this structure both by itself and after a learned potential has taken the relaxation's first steps. No distortion of lower symmetry was looked for, except any that an order of spins or orbitals brings, so the crystal may be unstable against one.", "The strongest bonds, judged by their lengths, form separate C₄SBr₄ groups, and the shortest contact between those is C–C at 3.58 Å.", "The formation energy is relative to graphite, orthorhombic S₈ and solid Br₂.", "Another structure of this formula, in space group Pbcm, lies 4 meV per atom above the crystal, which counts as a tie, and has nearly the same volume.", "No moments survive from a start with parallel spins.", "The band gap is direct, at Γ. The valence bands are as high at a point near k = (0.32, 0, −0.18), to within 0.01 eV. Here k is in the reciprocal axes of the conventional cell."]}, "run_times": {"relaxation_and_ground_state": ["The learned potential PET-MAD, first guess at the structure, which DFT may not use (18 atoms): 20 s on 4 vCPUs (AMD EPYC).", "r²SCAN+rVV10 single point, 2 runs (18 atoms, 24 k-points, spin-polarised): 11 to 12 s each on 16 vCPUs.", "r²SCAN+rVV10 relaxation, 4 runs (18 atoms): from 6 s (18 k-points, 6 steps) to 15 s (120 k-points, 2 steps) on 16 vCPUs, summing to 37 s.", "r²SCAN+rVV10 single point with band energies, 2 runs (18 atoms, 24 k-points): 4 s (bands at 16 k-points) and 9 s (bands at 72 k-points) on 16 vCPUs (AMD EPYC).", "Together these used 21 vCPU-minutes."]}}